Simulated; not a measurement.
{"material": "Al0.75Sc0.25N with B on 8.33% of the cation sites, as a (0001) film at -3% biaxial strain", "wanted": "its permittivity, stiffness and piezoelectric constants", "series": ["Wurtzites with 4 B on cation sites, in a cell of 48 formula units, as a film at -3% strain: the host changes", "Al0.75Sc0.25N with 4 B on cation sites, in a cell of 48 formula units, as a film: the strain changes", "Al0.75Sc0.25N with 4 X on cation sites, in a cell of 48 formula units, as a film at -3% strain: the element X changes", "Al0.75Sc0.25N with n B on cation sites, in a cell of 48 formula units, as a film at -3% strain: the number n changes"], "method": "Plane-wave PAW DFT in our DFT code, at 0 K, in a neutral periodic cell of 48 formula units, Al32Sc12B4N48, with a smooth cutoff centred at 570 eV (510 in HSE06). Structures were searched with the learned potential PET-MAD, and relaxed on the forces of r²SCAN+rVV10. The cations are in one fixed quasi-random arrangement. The film is a bulk cell with no surfaces, whose plane is held at this strain from the same composition's stress-free wurtzite phase (positive is tensile). Its height is free. Values in r²SCAN, PBEsol and LDA are each relaxed again in that functional, on its own lattice. Gaps are between the last filled and the first empty level on four k-points that include Γ, after a search for lower electronic states, and HSE06's are on the r²SCAN+rVV10 structures. Optical permittivities and Born charges are by perturbation theory, on k-points that our DFT code refines. The ions' harmonic response, the stiffness and the Berry phases are by finite differences on the k-point (¼, ¼, ¼).", "definitions": "Permittivities are relative and at fixed strain, stiffnesses are at fixed field, and piezoelectric constants are the proper ones. All are those of one domain, with no part from moving walls, hopping defects or a change of phase. Axis 3 is c, from a cation to the anion that it bonds along c, and the tensors are averaged about it. d33f = e33/C33 and e31f = e31 − e33·C13/C33 are a clamped film's, kt² = e33²/(e33² + ε₀·ε33·C33), and the sound speed is the longitudinal one at open circuit. Stiffnesses are the slopes of the stress in the strained state, and C13 is that of σ3. The effective polar frequency is that at which one vibration with all the Born charges' strength would give the ions' part of the permittivity. The shifts are means along axis 3, for a field or a strain along it, and linearity is tested only there. Coordinations are Hoppe's effective ones.", "known_errors": ["Mean errors of r²SCAN+rVV10 against measurements at room temperature, with marks that were set beforehand: undoped wurtzites' stiffness, 5% on 15 values (mark 10%); undoped wurtzites' piezoelectric constants, 17% on 6 values (mark 20%); undoped wurtzites' static permittivity, 8% on 5 values (mark 15%); AlScN's stiffness, 5% on 14 values (mark 10%) and 8% on 6 changes with doping (mark 50%); AlScN's piezoelectric constants e, 10% on 11 values (mark 20%) and 22% on 2 changes with doping (mark 50%); AlScN's piezoelectric constants d, 13% on 7 values (mark 30%); d33 in wurtzite alloys other than AlScN, 57% on 4 values (mark 30%), which misses; their gain in d33, 37% on 6 changes with doping (mark 50%); AlN alloys' coupling, 36% on 7 values (mark 30%) and 65% on 2 changes with doping (mark 50%), which misses; AlN alloys' sound speed, 6% on 5 values (mark 7%) and 20% on 3 changes with doping (mark 50%); AlN alloys' static permittivity, 19% on 8 values (mark 20%); wurtzites' optical permittivity, 12% on 11 values (mark 10%) and 37% on 5 changes with doping (mark 50%), which misses.", "For AlN and its alloys alone, the sizes were off by these amounts: static permittivity −35 to +15% (9 values); constants e −13 to +24% (14 values); constants d −22 to +28% (9 values); coupling −4 to +94% (7 values); stiffness −16 to +14% (19 values); optical permittivity −6 to −3% (3 values).", "Most alloys' measured values are films' or resonators', and laboratories differ by up to about half, so that error may not all be the method's. Strained films, GaN's piezoelectric constants and hosts other than AlN, GaN and ZnO weren't checked against measurements.", "Against denser k-meshes, in three alloys, the semilocal permittivities, stiffnesses and e33 moved by 0.2% at most, and the shears' e by under 2%.", "In 8 polar cells VASP, along our DFT code's patterns of shifts, differed on average by 12.6% in the ions' part of ε33, 1.2% in e33 and 0.3% in C33.", "In 12 nitride alloys, the standard deviation between two or three quasi-random arrangements was 0 to 8% in e33, 1 to 12% in d33f and 0 to 5% in ε33."], "phases": {"wurtzite": {"static_permittivity_33": {"r²SCAN+rVV10": 11.08, "r²SCAN": 11.11, "PBEsol": 11.86, "LDA": 11.68}, "static_permittivity_11": {"r²SCAN+rVV10": 9.89, "r²SCAN": 9.82, "PBEsol": 10.8, "LDA": 10.82}, "optical_permittivity_33": {"r²SCAN+rVV10": 5.09, "r²SCAN": 5.07, "PBEsol": 5.57, "LDA": 5.52}, "optical_permittivity_11": {"r²SCAN+rVV10": 4.9, "r²SCAN": 4.87, "PBEsol": 5.35, "LDA": 5.32}, "e33_C_per_m2": {"r²SCAN+rVV10": 1.48, "r²SCAN": 1.4, "PBEsol": 1.6, "LDA": 1.75}, "e31_C_per_m2": {"r²SCAN+rVV10": -0.67, "r²SCAN": -0.67, "PBEsol": -0.63, "LDA": -0.62}, "e15_C_per_m2": {"r²SCAN+rVV10": -0.55, "r²SCAN": -0.53, "PBEsol": -0.54, "LDA": -0.53}, "d33f_pm_per_V": {"r²SCAN+rVV10": 4.66, "r²SCAN": 4.38, "PBEsol": 5.52, "LDA": 5.9}, "e31f_C_per_m2": {"r²SCAN+rVV10": -1.28, "r²SCAN": -1.23, "PBEsol": -1.31, "LDA": -1.37}, "thickness_coupling_kt2_percent": {"r²SCAN+rVV10": 6.6, "r²SCAN": 5.9, "PBEsol": 7.8, "LDA": 9.1}, "C33_GPa": {"r²SCAN+rVV10": 318, "r²SCAN": 320, "PBEsol": 291, "LDA": 297}, "C11_GPa": {"r²SCAN+rVV10": 332, "r²SCAN": 333, "PBEsol": 308, "LDA": 319}, "C12_GPa": {"r²SCAN+rVV10": 164, "r²SCAN": 162, "PBEsol": 155, "LDA": 162}, "C13_GPa": {"r²SCAN+rVV10": 129, "r²SCAN": 128, "PBEsol": 123, "LDA": 128}, "C44_GPa": {"r²SCAN+rVV10": 79, "r²SCAN": 80, "PBEsol": 73, "LDA": 75}, "sound_speed_along_c_km_per_s": {"r²SCAN+rVV10": 9.96, "r²SCAN": 9.96, "PBEsol": 9.59, "LDA": 9.65}, "gap_eV": {"r²SCAN+rVV10": 2.83, "r²SCAN": 2.84, "PBEsol": 2.46, "LDA": 2.46, "HSE06": 3.63}, "lattice_constants_A": {"r²SCAN+rVV10": [3.11, 5.095], "r²SCAN": [3.114, 5.103], "PBEsol": [3.114, 5.096], "LDA": [3.091, 5.051]}, "what_explains_them_in_r²SCAN+rVV10": {"c_over_a": 1.638, "mean_u": 0.3736, "least_and_most_buckling_of_a_column_A": [0.42, 0.95], "volume_per_cation_site_A3": 21.33, "density_g_per_cm3": 3.435, "by_element": {"Al": {"coordination": 4.0, "bond_A": 1.876, "bader_charge_e": 2.5, "born_charge_11_33_e": [2.6, 2.74], "shift_against_N_pm_per_MV_per_cm": 0.22, "shift_against_N_pm_per_percent_of_strain": 0.62}, "B": {"coordination": 2.9, "bond_A": 1.5, "bader_charge_e": 2.26, "born_charge_11_33_e": [2.21, 2.71], "shift_against_N_pm_per_MV_per_cm": 0.11, "shift_against_N_pm_per_percent_of_strain": 0.66}, "Sc": {"coordination": 3.9, "bond_A": 2.047, "bader_charge_e": 1.87, "born_charge_11_33_e": [3.11, 3.18], "shift_against_N_pm_per_MV_per_cm": 0.33, "shift_against_N_pm_per_percent_of_strain": 2.12}, "N": {"coordination": 3.2, "bond_A": 1.816, "bader_charge_e": -2.32, "born_charge_11_33_e": [-2.7, -2.85]}}, "mean_stress_in_the_plane_GPa": -10.7, "effective_polar_frequency_11_33_per_cm": [606, 585], "ions'_part_of_the_permittivity_33": {"linear": 5.99, "between fields of ±1 MV/cm": 5.98}, "with_the_ions_clamped": {"e33_C_per_m2": -0.7, "C33_GPa": 462}, "ions'_part_of_e33_C_per_m2": {"linear": 2.18, "between strains of ±0.5%": 2.18}}}}, "changes": {"from": "Al0.75Sc0.25N with B on 8.33% of the cation sites, as a (0001) film at 0% biaxial strain", "the wurtzite phase's static permittivity along c": {"r²SCAN+rVV10": -1.06, "r²SCAN": -1.05, "PBEsol": -1.16, "LDA": -1.13, "methods_agree_on_the_sign": "yes"}, "the wurtzite phase's e33, in C/m²": {"r²SCAN+rVV10": -0.76, "r²SCAN": -0.75, "PBEsol": -0.78, "LDA": -0.78, "methods_agree_on_the_sign": "yes"}, "the wurtzite phase's d33 with its plane clamped, in pm/V": {"r²SCAN+rVV10": -4.52, "r²SCAN": -4.31, "PBEsol": -5.3, "LDA": -5.4, "methods_agree_on_the_sign": "yes"}, "the wurtzite phase's thickness coupling kt², in %": {"r²SCAN+rVV10": -9.5, "r²SCAN": -8.9, "PBEsol": -10.5, "LDA": -11.0, "methods_agree_on_the_sign": "yes"}, "the wurtzite phase's C33, in GPa": {"r²SCAN+rVV10": 74, "r²SCAN": 72, "PBEsol": 71, "LDA": 73, "methods_agree_on_the_sign": "yes"}}, "r²SCAN+rVV10_structure_of_the_wurtzite_phase": {"cell_A": [[9.329, 0.0, 0.0], [0.0, 10.772, 0.0], [0.0, 0.0, 10.19]], "fractional_positions": {"Al": "0.9996 0.9971 0.9995; 0.1671 0.2481 0.9987; 0.9997 0.1667 0.2458; 0.1591 0.4122 0.2394; 0.9931 0.0057 0.5044; 0.1545 0.2609 0.5010; 0.0016 0.1748 0.7522; 0.0035 0.4872 0.9697; 0.1565 0.9211 0.2629; 0.9848 0.5004 0.4937; 0.1525 0.7516 0.4996; 0.9806 0.6541 0.7407; 0.1559 0.9126 0.7490; 0.3299 0.1716 0.2601; 0.5006 0.4104 0.2465; 0.5111 0.2522 0.4908; 0.3284 0.4975 0.0007; 0.4926 0.7483 0.9998; 0.5034 0.9188 0.2609; 0.5056 0.7496 0.5107; 0.5046 0.9166 0.7482; 0.8442 0.2502 0.9848; 0.6744 0.1614 0.2553; 0.6733 0.0000 0.5037; 0.8354 0.2579 0.4966; 0.6834 0.1711 0.7393; 0.8363 0.7361 0.0007; 0.8400 0.9192 0.2558; 0.6687 0.5032 0.4968; 0.8267 0.7522 0.5003; 0.6670 0.6663 0.7522; 0.8380 0.9145 0.7491", "B": "0.2004 0.3907 0.7654; 0.9966 0.7088 0.2738; 0.8828 0.3959 0.7493; 0.6179 0.5285 0.0173", "Sc": "0.1405 0.7403 0.0132; 0.3311 0.9973 0.0082; 0.5158 0.2613 0.0078; 0.3320 0.9999 0.4916; 0.3371 0.1671 0.7408; 0.5166 0.4150 0.7545; 0.3249 0.6629 0.2572; 0.3277 0.4879 0.5018; 0.3220 0.6626 0.7460; 0.6750 0.9982 0.9962; 0.8382 0.4217 0.2268; 0.6695 0.6725 0.2411", "N": "0.0001 0.0018 0.1877; 0.1669 0.2447 0.1856; 0.9982 0.1687 0.4362; 0.1432 0.4178 0.4242; 0.9982 0.0090 0.6901; 0.1569 0.2732 0.6932; 0.0074 0.1597 0.9373; 0.1798 0.4061 0.9142; 0.0164 0.4900 0.1500; 0.1360 0.7522 0.2224; 0.9889 0.6708 0.4197; 0.1463 0.9152 0.4439; 0.9647 0.4931 0.6773; 0.1380 0.7495 0.6833; 0.9812 0.6505 0.9212; 0.1562 0.9134 0.9344; 0.3301 0.0003 0.2219; 0.5043 0.2406 0.2074; 0.3282 0.1885 0.4476; 0.5142 0.4153 0.4272; 0.3291 0.9841 0.6950; 0.5202 0.2417 0.6728; 0.3368 0.1751 0.9430; 0.5131 0.4478 0.9549; 0.3319 0.4824 0.1868; 0.4905 0.7646 0.1826; 0.3299 0.6753 0.4634; 0.5168 0.9104 0.4435; 0.3057 0.4731 0.7042; 0.5082 0.7550 0.6944; 0.3275 0.6630 0.9539; 0.5020 0.9056 0.9314; 0.6702 0.9950 0.2011; 0.8325 0.2374 0.1734; 0.6758 0.1640 0.4403; 0.8262 0.4183 0.4301; 0.6740 0.0017 0.6918; 0.8454 0.2661 0.6831; 0.6816 0.1733 0.9217; 0.8635 0.3958 0.8918; 0.6489 0.4994 0.1561; 0.8669 0.7506 0.1944; 0.6646 0.6692 0.4390; 0.8352 0.9174 0.4416; 0.6496 0.5201 0.6710; 0.8267 0.7526 0.6860; 0.6607 0.6530 0.9573; 0.8468 0.8996 0.9359"}}, "run_times": ["one phase's search with PET-MAD, and its r²SCAN+rVV10 relaxations in our DFT code, 2 runs (96 atoms): 271 to 345 s each on 8 vCPUs (AMD EPYC).", "one phase's r²SCAN+rVV10 relaxations in our DFT code as a clamped film, with starts and steps from PET-MAD (96 atoms): 153 s on 8 vCPUs (AMD EPYC).", "r²SCAN+rVV10 relaxations and responses to fields and strains, for 1 phase, in our DFT code (96 atoms): 1,705 s on 8 vCPUs (Intel Xeon).", "the phases relaxed again in r²SCAN, in our DFT code, with steps from PET-MAD (96 atoms): 78 s on 8 vCPUs (Intel Xeon).", "r²SCAN relaxations and responses to fields and strains, for 1 phase, in our DFT code (96 atoms): 464 s on 16 vCPUs (AMD EPYC).", "the phases relaxed again in PBEsol, in our DFT code, with steps from PET-MAD (96 atoms): 80 s on 8 vCPUs (Intel Xeon).", "PBEsol relaxations and responses to fields and strains, for 1 phase, in our DFT code (96 atoms): 331 s on 16 vCPUs (AMD EPYC).", "the phases relaxed again in LDA, in our DFT code, with steps from PET-MAD (96 atoms): 178 s on 8 vCPUs (Intel Xeon).", "LDA relaxations and responses to fields and strains, for 1 phase, in our DFT code (96 atoms): 445 s on 16 vCPUs (Intel Xeon).", "HSE06 single points in our DFT code, with a search for lower electronic states (96 atoms): 11 s on one H100."]}